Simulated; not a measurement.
{"formula": "InV3O9", "space_group": "C2/c", "property": "infrared spectrum", "method": {"name": "r²SCAN, from the harmonic vibrations at Γ and the Born charges", "program": "dft", "known_error": "In our tests of r²SCAN on 200 measured infrared and Raman lines of 41 crystals, half of the frequencies were within 1.6% and nine in ten within 7%, soft ones worst, but no intensity was compared with a measurement."}, "notes": ["By symmetry, the optical modes are 16Ag + 17Bg, seen in Raman spectra alone; and 21Au + 21Bu, seen in infrared spectra alone.", "Only a few kinds of bond are examined in naming a mode's motion, so it may also stretch others.", "The lines are at their harmonic, transverse frequencies. Stability away from Γ wasn't calculated. Intensities are areas, averaged over directions and for a mole of the formula as it's written. A relative one has the largest as 100, and is null where symmetry forbids the line. Brackets give the direction of the field that is absorbed. Only the main shares of the kinetic energy are given.", "The remaining notes are on the crystal's structure and ground state.", "In our tests on thirteen oxides of pentavalent V, the gap in r²SCAN was from 13% narrower than the measured one to 30% wider, and more often wider."], "caution": "Some of these results are doubtful; see the notes after them.", "values": {"infrared_active_lines": 42, "strongest_line_cm-1": 786, "its_intensity_km_per_mol": 3444, "total_intensity_km_per_mol": 16318, "highest_polar_longitudinal_frequency_cm-1": 1044, "lines": [{"frequency_cm-1": 30, "symmetry": "Bu (⊥ b)", "relative_intensity": 0, "raman_active": false, "kinetic_energy": "O 75%"}, {"frequency_cm-1": 61, "symmetry": "Bu (⊥ b)", "relative_intensity": 0, "raman_active": false, "kinetic_energy": "O 70%, V 21%"}, {"frequency_cm-1": 63, "symmetry": "Bg", "relative_intensity": null, "raman_active": true, "kinetic_energy": "O 60%, V 40%"}, {"frequency_cm-1": 65, "symmetry": "Au (∥ b)", "relative_intensity": 0, "raman_active": false, "kinetic_energy": "O 77%, In 19%"}, {"frequency_cm-1": 71, "symmetry": "Au (∥ b)", "relative_intensity": 0, "raman_active": false, "kinetic_energy": "O 71%, V 16%"}, {"frequency_cm-1": 82, "symmetry": "Au (∥ b)", "relative_intensity": 0, "raman_active": false, "kinetic_energy": "V 44%, O 43%"}, {"frequency_cm-1": 90, "symmetry": "Bu (⊥ b)", "relative_intensity": 0, "raman_active": false, "kinetic_energy": "O 59%, V 30%"}, {"frequency_cm-1": 103, "symmetry": "Bg", "relative_intensity": null, "raman_active": true, "kinetic_energy": "O 93%"}, {"frequency_cm-1": 108, "symmetry": "Bu (⊥ b)", "relative_intensity": 0, "raman_active": false, "kinetic_energy": "O 61%, In 26%"}, {"frequency_cm-1": 111, "symmetry": "Au (∥ b)", "relative_intensity": 0, "raman_active": false, "kinetic_energy": "In 61%, O 26%"}, {"frequency_cm-1": 120, "symmetry": "Bu (⊥ b)", "relative_intensity": 2, "raman_active": false, "kinetic_energy": "O 64%, In 25%"}, {"frequency_cm-1": 124, "symmetry": "Ag", "relative_intensity": null, "raman_active": true, "kinetic_energy": "O 60%, V 40%"}, {"frequency_cm-1": 143, "symmetry": "Bg", "relative_intensity": null, "raman_active": true, "kinetic_energy": "O 69%, V 31%"}, {"frequency_cm-1": 148, "symmetry": "Au (∥ b)", "relative_intensity": 0, "raman_active": false, "kinetic_energy": "In 54%, O 42%"}, {"frequency_cm-1": 149, "symmetry": "Ag", "relative_intensity": null, "raman_active": true, "kinetic_energy": "O 86%"}, {"frequency_cm-1": 150, "symmetry": "Bu (⊥ b)", "relative_intensity": 0, "raman_active": false, "kinetic_energy": "In 48%, O 47%"}, {"frequency_cm-1": 157, "symmetry": "Bg", "relative_intensity": null, "raman_active": true, "kinetic_energy": "O 70%, V 30%"}, {"frequency_cm-1": 172, "symmetry": "Ag", "relative_intensity": null, "raman_active": true, "kinetic_energy": "O 59%, V 41%"}, {"frequency_cm-1": 179, "symmetry": "Bg", "relative_intensity": null, "raman_active": true, "kinetic_energy": "O 70%, V 30%"}, {"frequency_cm-1": 191, "symmetry": "Au (∥ b)", "relative_intensity": 6, "raman_active": false, "kinetic_energy": "O 55%, In 31%"}, {"frequency_cm-1": 194, "symmetry": "Bu (⊥ b)", "relative_intensity": 3, "raman_active": false, "kinetic_energy": "O 51%, In 28%, V 20%"}, {"frequency_cm-1": 215, "symmetry": "Ag", "relative_intensity": null, "raman_active": true, "kinetic_energy": "O 84%, V 16%"}, {"frequency_cm-1": 221, "symmetry": "Au (∥ b)", "relative_intensity": 3, "raman_active": false, "kinetic_energy": "O 51%, In 26%, V 23%"}, {"frequency_cm-1": 221, "symmetry": "Bu (⊥ b)", "relative_intensity": 4, "raman_active": false, "kinetic_energy": "O 53%, In 26%, V 21%"}, {"frequency_cm-1": 229, "symmetry": "Bg", "relative_intensity": null, "raman_active": true, "kinetic_energy": "O 95%"}, {"frequency_cm-1": 229, "symmetry": "Au (∥ b)", "relative_intensity": 0, "raman_active": false, "kinetic_energy": "O 72%, V 17%"}, {"frequency_cm-1": 240, "symmetry": "Ag", "relative_intensity": null, "raman_active": true, "kinetic_energy": "O 89%"}, {"frequency_cm-1": 243, "symmetry": "Bu (⊥ b)", "relative_intensity": 5, "raman_active": false, "kinetic_energy": "O 68%, In 19%"}, {"frequency_cm-1": 251, "symmetry": "Au (∥ b)", "relative_intensity": 0, "raman_active": false, "kinetic_energy": "O 87%"}, {"frequency_cm-1": 259, "symmetry": "Bg", "relative_intensity": null, "raman_active": true, "kinetic_energy": "O 79%, V 21%"}, {"frequency_cm-1": 264, "symmetry": "Ag", "relative_intensity": null, "raman_active": true, "kinetic_energy": "O 84%, V 16%"}, {"frequency_cm-1": 267, "symmetry": "Bu (⊥ b)", "relative_intensity": 3, "raman_active": false, "kinetic_energy": "O 71%, V 21%"}, {"frequency_cm-1": 276, "symmetry": "Ag", "relative_intensity": null, "raman_active": true, "kinetic_energy": "O 84%, V 16%"}, {"frequency_cm-1": 285, "symmetry": "Bg", "relative_intensity": null, "raman_active": true, "kinetic_energy": "O 62%, V 38%"}, {"frequency_cm-1": 296, "symmetry": "Bg", "relative_intensity": null, "raman_active": true, "kinetic_energy": "O 86%"}, {"frequency_cm-1": 303, "symmetry": "Au (∥ b)", "relative_intensity": 0, "raman_active": false, "kinetic_energy": "O 82%"}, {"frequency_cm-1": 308, "symmetry": "Bu (⊥ b)", "relative_intensity": 0, "raman_active": false, "kinetic_energy": "O 88%"}, {"frequency_cm-1": 317, "symmetry": "Bg", "relative_intensity": null, "raman_active": true, "kinetic_energy": "O 75%, V 25%"}, {"frequency_cm-1": 318, "symmetry": "Au (∥ b)", "relative_intensity": 2, "raman_active": false, "kinetic_energy": "O 91%"}, {"frequency_cm-1": 325, "symmetry": "Ag", "relative_intensity": null, "raman_active": true, "kinetic_energy": "O 98%"}, {"frequency_cm-1": 328, "symmetry": "Bu (⊥ b)", "relative_intensity": 3, "raman_active": false, "kinetic_energy": "O 84%"}, {"frequency_cm-1": 335, "symmetry": "Au (∥ b)", "relative_intensity": 2, "raman_active": false, "kinetic_energy": "O 85%"}, {"frequency_cm-1": 345, "symmetry": "Au (∥ b)", "relative_intensity": 0, "raman_active": false, "kinetic_energy": "O 83%"}, {"frequency_cm-1": 351, "symmetry": "Ag", "relative_intensity": null, "raman_active": true, "kinetic_energy": "O 83%, V 17%"}, {"frequency_cm-1": 352, "symmetry": "Bu (⊥ b)", "relative_intensity": 0, "raman_active": false, "kinetic_energy": "O 72%, V 21%"}, {"frequency_cm-1": 368, "symmetry": "Au (∥ b)", "relative_intensity": 0, "raman_active": false, "kinetic_energy": "O 75%, V 19%"}, {"frequency_cm-1": 369, "symmetry": "Ag", "relative_intensity": null, "raman_active": true, "kinetic_energy": "O 90%"}, {"frequency_cm-1": 381, "symmetry": "Bu (⊥ b)", "relative_intensity": 4, "raman_active": false, "kinetic_energy": "O 65%, V 25%"}, {"frequency_cm-1": 406, "symmetry": "Au (∥ b)", "relative_intensity": 0, "raman_active": false, "kinetic_energy": "O 81%"}, {"frequency_cm-1": 406, "symmetry": "Bg", "relative_intensity": null, "raman_active": true, "kinetic_energy": "O 79%, V 21%"}, {"frequency_cm-1": 410, "symmetry": "Bu (⊥ b)", "relative_intensity": 2, "raman_active": false, "kinetic_energy": "O 82%"}, {"frequency_cm-1": 471, "symmetry": "Ag", "relative_intensity": null, "raman_active": true, "kinetic_energy": "V 55%, O 45%"}, {"frequency_cm-1": 475, "symmetry": "Bg", "relative_intensity": null, "raman_active": true, "kinetic_energy": "V 63%, O 37%"}, {"frequency_cm-1": 493, "symmetry": "Au (∥ b)", "relative_intensity": 6, "raman_active": false, "kinetic_energy": "V 56%, O 42%"}, {"frequency_cm-1": 518, "symmetry": "Ag", "relative_intensity": null, "raman_active": true, "kinetic_energy": "V 75%, O 25%"}, {"frequency_cm-1": 550, "symmetry": "Bu (⊥ b)", "relative_intensity": 3, "raman_active": false, "kinetic_energy": "V 66%, O 33%"}, {"frequency_cm-1": 571, "symmetry": "Bg", "relative_intensity": null, "raman_active": true, "kinetic_energy": "V 74%, O 26%"}, {"frequency_cm-1": 680, "symmetry": "Bu (⊥ b)", "relative_intensity": 80, "raman_active": false, "kinetic_energy": "O 82%, V 18%", "motion": "stretches V–O"}, {"frequency_cm-1": 759, "symmetry": "Bg", "relative_intensity": null, "raman_active": true, "kinetic_energy": "O 75%, V 25%", "motion": "stretches V–O"}, {"frequency_cm-1": 786, "symmetry": "Au (∥ b)", "relative_intensity": 100, "raman_active": false, "kinetic_energy": "O 76%, V 23%", "motion": "stretches V–O"}, {"frequency_cm-1": 807, "symmetry": "Ag", "relative_intensity": null, "raman_active": true, "kinetic_energy": "O 70%, V 30%", "motion": "stretches V–O"}, {"frequency_cm-1": 848, "symmetry": "Bu (⊥ b)", "relative_intensity": 95, "raman_active": false, "kinetic_energy": "O 73%, V 27%", "motion": "stretches V–O"}, {"frequency_cm-1": 867, "symmetry": "Au (∥ b)", "relative_intensity": 27, "raman_active": false, "kinetic_energy": "O 73%, V 27%", "motion": "stretches V–O"}, {"frequency_cm-1": 871, "symmetry": "Bg", "relative_intensity": null, "raman_active": true, "kinetic_energy": "O 65%, V 35%", "motion": "stretches V–O"}, {"frequency_cm-1": 873, "symmetry": "Ag", "relative_intensity": null, "raman_active": true, "kinetic_energy": "O 64%, V 36%", "motion": "stretches V–O"}, {"frequency_cm-1": 909, "symmetry": "Bu (⊥ b)", "relative_intensity": 68, "raman_active": false, "kinetic_energy": "O 69%, V 31%", "motion": "stretches V–O"}, {"frequency_cm-1": 920, "symmetry": "Au (∥ b)", "relative_intensity": 22, "raman_active": false, "kinetic_energy": "O 68%, V 32%", "motion": "stretches V–O"}, {"frequency_cm-1": 922, "symmetry": "Bu (⊥ b)", "relative_intensity": 26, "raman_active": false, "kinetic_energy": "O 69%, V 31%", "motion": "stretches V–O"}, {"frequency_cm-1": 976, "symmetry": "Bg", "relative_intensity": null, "raman_active": true, "kinetic_energy": "O 85%", "motion": "stretches V–O"}, {"frequency_cm-1": 982, "symmetry": "Ag", "relative_intensity": null, "raman_active": true, "kinetic_energy": "O 96%", "motion": "stretches V–O"}, {"frequency_cm-1": 987, "symmetry": "Au (∥ b)", "relative_intensity": 0, "raman_active": false, "kinetic_energy": "O 95%", "motion": "stretches V–O"}, {"frequency_cm-1": 995, "symmetry": "Bu (⊥ b)", "relative_intensity": 3, "raman_active": false, "kinetic_energy": "O 95%", "motion": "stretches V–O"}, {"frequency_cm-1": 1004, "symmetry": "Au (∥ b)", "relative_intensity": 0, "raman_active": false, "kinetic_energy": "O 91%", "motion": "stretches V–O"}, {"frequency_cm-1": 1007, "symmetry": "Ag", "relative_intensity": null, "raman_active": true, "kinetic_energy": "O 84%, V 16%", "motion": "stretches V–O"}, {"frequency_cm-1": 1034, "symmetry": "Bg", "relative_intensity": null, "raman_active": true, "kinetic_energy": "O 74%, V 26%", "motion": "stretches V–O"}]}, "structure": {"cell": {"a": 14.443, "b": 7.193, "c": 10.341, "beta": 125.92}, "sites": [["In", "4c", 0.25, 0.25, 0], ["V", "4e", 0, 0.4651, 0.25], ["V", "8f", 0.1159, 0.1016, 0.1773], ["O", "4a", 0, 0, 0], ["O", "8f", 0.0692, 0.3217, 0.193], ["O", "8f", 0.0967, 0.4039, 0.9025], ["O", "8f", 0.1534, 0.0296, 0.8324], ["O", "8f", 0.2252, 0.1266, 0.1666]], "relaxed_in": "r²SCAN", "starting_structure": "a calculated one from the Alexandria database"}, "ground_state": {"method": "r²SCAN", "program": "dft", "energy_above_hull_meV_per_atom": 0, "magnetic_order": "none"}, "notes_on_the_results": {"notes": ["The second strongest line, at 848 cm⁻¹, is 95% as strong as the strongest, so a small error could make them change places.", "The Born charges, as means over directions and each element's atoms, are 4.62 for In, 4.41 for V and −1.98 for O. A line's dipole needn't follow from the mean Born charges, since their principal values run from −5.98 to −0.44 for O."]}, "run_times": {"this_property": ["r²SCAN DFPT Γ-point phonons, permittivity and Born charges with their ground state (26 atoms, 24 k-points, further k-points of its own for the field's response): 70 s on 16 vCPUs (AMD EPYC)."]}}